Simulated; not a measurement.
{"formula": "Cs3TiCl6", "space_group": "C2/c", "property": "a calculation that gave no result", "of": {"calculation": "a slab", "settings": {"faces": 3, "most_electrons": 3000, "hybrid_electrons": 1650, "states": true, "thickness": 12, "hybrid": true}, "face": "(1 0 0)", "cut": "1 of 3"}, "method": {"name": "a slab, for the crystal as relaxed in r²SCAN+U+rVV10 (U = 1.4 eV on Ti)", "program": "dft"}, "notes": ["The remaining notes are on the crystal's structure and ground state.", "In our tests on five chlorides and bromides, the gap in r²SCAN with a U was up to 1.5 eV too narrow.", "r²SCAN+U+rVV10 can choose the wrong magnetic order, or give one to a crystal that really has none.", "A U can give moments to a compound with one d electron that really has none, as it does the metal SrVO₃, and VO₂, whose ions really pair."], "caution": "Some of these results are doubtful; see the notes after them.", "structure": {"cell": {"a": 26.255, "b": 7.906, "c": 12.581, "beta": 100.24}, "sites": [["Cs", "8f", 0.0519, 0.2544, 0.931], ["Cs", "8f", 0.1531, 0.3158, 0.6452], ["Cs", "8f", 0.162, 0.19, 0.298], ["Ti", "4c", 0.25, 0.25, 0], ["Ti", "4e", 0, 0.2212, 0.25], ["Cl", "8f", 0.053, 0.4458, 0.1868], ["Cl", "8f", 0.053, 0.0052, 0.6865], ["Cl", "8f", 0.0548, 0.2239, 0.4247], ["Cl", "8f", 0.1772, 0.4347, 0.9225], ["Cl", "8f", 0.185, 0.0502, 0.0358], ["Cl", "8f", 0.2497, 0.1188, 0.8226]], "relaxed_in": "r²SCAN+U+rVV10 (U = 1.4 eV on Ti)", "starting_structure": "a calculated one from the Materials Cloud three-dimensional crystals database, as copied in the data set Massive Atomic Diversity"}, "ground_state": {"method": "r²SCAN+U+rVV10", "program": "dft", "energy_above_hull_meV_per_atom": 0, "magnetic_order": "ferromagnetic", "kind_of_order_is_decided_in_this_method": false}, "notes_on_the_results": {"notes": ["Those differ slightly, which adds to the error of any difference between the runs, and can by itself fail a check.", "The slab of (1 0 0) gave no values. A run needed more time or memory than it was given.", "The remaining notes are on the crystal's structure and ground state.", "The magnetic order is undecided, since the lowest states are too close to rank with confidence. The spins lie 7.2 Å or more apart and hardly couple, so they would be paramagnetic at all but the lowest temperatures."]}, "run_times": {"this_calculation": ["The learned potential PET-OMat, first guess at the structure, which DFT may not use (40 atoms): 9 s on 4 vCPUs (Intel Xeon).", "The learned potential PET-OMat, screening and relaxations of candidate slabs, 4 runs: from 95 s (at most 96 atoms, 1 face) to 6.6 min (at most 96 atoms, 13 faces) on 16 vCPUs, summing to 14 min.", "r²SCAN+U+rVV10 relaxation in a fixed cell, 2 runs (4 k-points, spin-polarised, cell with vacuum): 5.3 min (120 atoms, 5 steps) and 8.6 min (80 atoms, 9 steps) on 32 vCPUs.", "r²SCAN+U+rVV10 relaxation in a fixed cell, 6 runs (spin-polarised): from 78 s (40 atoms, 12 k-points, 5 steps) to 14 min (40 atoms, 6 k-points, cell with vacuum, 7 steps) on 16 vCPUs, summing to 32 min.", "r²SCAN+U+rVV10 single point, 12 runs (spin-polarised): from 24 s (40 atoms, 16 k-points) to 6.5 min (80 atoms, 6 k-points, cell with vacuum) on 16 vCPUs, summing to 21 min.", "r²SCAN+U+rVV10 single point with band energies, 3 runs (spin-polarised): from 17 s (40 atoms, 6 k-points, bands at 1 k-point) to 13 min (120 atoms, 4 k-points, bands at 14 k-points, cell with vacuum) on 16 vCPUs, summing to 26 min.", "HSE06 single point with band energies (40 atoms, 6 k-points, bands at 1 k-point, spin-polarised): 75 s on 32 vCPUs (AMD EPYC).", "HSE06 single point, with its SCF unconverged, 2 runs (80 atoms, 1 k-point, spin-polarised, cell with vacuum): 3.7 to 5.4 h each on 16 vCPUs (AMD EPYC).", "r²SCAN+U+rVV10 single point, with its SCF unconverged, 4 runs (spin-polarised, cell with vacuum): from 23 min (80 atoms, 6 k-points) to 58 min (120 atoms, 4 k-points) on 32 vCPUs, summing to 3.0 h.", "r²SCAN+U+rVV10 single point, unfinished (80 atoms, 6 k-points, spin-polarised, cell with vacuum): 5.0 h on 32 vCPUs (AMD EPYC).", "HSE06 single point, unfinished (40 atoms, 6 k-points, spin-polarised, cell with vacuum): 20 h on 16 vCPUs (AMD EPYC).", "r²SCAN+U+rVV10 single point, out of memory, 3 runs (120 atoms, spin-polarised, cell with vacuum): from 12 s (4 k-points) to 59 s (20 k-points) on 32 vCPUs, summing to 90 s.", "r²SCAN+U+rVV10 single point (120 atoms, 4 k-points, spin-polarised, cell with vacuum): 97 min on 32 vCPUs (Intel Xeon).", "Together these used 809 vCPU-hours."]}}